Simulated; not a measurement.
{"formula": "CeAu4Zn2", "space_group": "I4/mmm", "property": "surface energy and work function", "of": {"face": "(1 1 0)", "terminations": ["CeAu2, with Au at 1.97 Å beneath it as cut", "Au, with 2 Zn at 0.51 Å beneath it as cut"]}, "method": {"name": "r²SCAN on a slab", "program": "dft"}, "notes": ["The slab's two sides differ, so its energy and stress are their means, and any pair of numbers is in the order of the terminations.", "The slab is bare and stoichiometric. A learned potential (PET-OMat) chose its cut and starting positions, from which r²SCAN relaxed it, with its middle held.", "The values leave out spin–orbit coupling.", "The remaining notes are on the crystal's structure and ground state.", "r²SCAN leaves the 4f electron of trivalent Ce at the Fermi level, which can make an insulator a metal. A partly filled 4f shell has several states in r²SCAN, and a calculation can end in one that is up to 0.1 eV per atom above the lowest.", "r²SCAN can give a metal moments that are too large, or that the real one lacks, and can choose the wrong order."], "caution": "Some of these results are doubtful; see the notes after them.", "values": {"mean_surface_energy_J_per_m2": null, "work_function_eV": null}, "structure": {"cell": {"a": 7.007, "c": 5.343}, "sites": [["Ce", "2a", 0, 0, 0], ["Au", "8h", 0.3017, 0.3017, 0], ["Zn", "4d", 0, 0.5, 0.25]], "relaxed_in": "r²SCAN", "starting_structure": "a calculated one from the Materials Project", "slab": {"atoms": 42, "thickness_A": 14.9, "surface_cell": {"a": 5.34, "b": 9.91, "gamma": 90.0}}}, "ground_state": {"method": "r²SCAN", "program": "dft", "energy_above_hull_meV_per_atom": 0, "magnetic_order": "antiferromagnetic"}, "notes_on_the_results": {"notes": ["Those differ slightly, which adds to the error of any difference between the runs, and can by itself fail a check.", "The slab, or the cell that it's set against, may not have kept the crystal's state of spins and orbitals. So its figures are unreliable, and none is given as a value.", "The cut breaks 15.1 Au–Zn (2.86 Å), 11.3 Ce–Au (2.99 to 3.32 Å) and 7.6 Au–Au (2.78 Å) bonds per nm², for the two new faces together."], "on_the_method": {"known_error": "None applies, since it gives no value."}}, "run_times": {"this_property": ["The learned potential PET-OMat, first guess at the structure, which DFT may not use (14 atoms): 9 s on 4 vCPUs (AMD EPYC).", "The learned potential PET-OMat, screening and relaxations of candidate slabs, 3 runs (at most 96 atoms): from 43 s (1 face) to 6.3 min (12 faces) on 16 vCPUs, summing to 8.6 min.", "r²SCAN relaxation in a fixed cell, with its SCF unconverged, 3 runs (42 atoms, spin-polarised, cell with vacuum): from 42 min (28 k-points) to 77 min (30 k-points) on 16 vCPUs, summing to 3.0 h.", "r²SCAN relaxation in a fixed cell (42 atoms, 28 k-points, spin-polarised, cell with vacuum, 5 steps): 4.7 h on 32 vCPUs (Intel Xeon).", "r²SCAN single point, with its SCF unconverged (42 atoms, 66 k-points, spin-polarised, cell with vacuum): 2.4 h on 16 vCPUs (Intel Xeon).", "r²SCAN single point (42 atoms, 66 k-points, spin-polarised, cell with vacuum): 61 min on 32 vCPUs (AMD EPYC).", "r²SCAN single point (14 atoms, 924 k-points, spin-polarised): 6.6 min on 16 vCPUs (Intel Xeon).", "r²SCAN relaxation in a fixed cell, out of memory (42 atoms, 30 k-points, spin-polarised, cell with vacuum): 3 s on 32 vCPUs (Intel Xeon).", "r²SCAN relaxation in a fixed cell (56 atoms, 20 k-points, spin-polarised, cell with vacuum, 5 steps): 5.3 min on 16 vCPUs (AMD EPYC).", "r²SCAN single point, 2 runs (spin-polarised): 5.9 min (14 atoms, 840 k-points) and 11 min (56 atoms, 35 k-points, cell with vacuum) on 16 vCPUs (Intel Xeon).", "Together these used 281 vCPU-hours.", "These runs were for 3 cuts of its faces together."]}}